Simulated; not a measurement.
{"material": "amorphous SiO₂/largely crystalline HfO₂ with an oxide layer of 75% Ba and 25% Gd", "family": "dipole layers between amorphous silica and largely crystalline hafnia", "design": {"dopant": "Gd", "codopant": "Ba", "share": 75}, "added_cations_1e14_per_cm2": {"Ba": 5.44, "Gd": 1.81}, "method": "Learned potentials made this structure. NEP89 quenched the two films, and PET-MAD relaxed them, and then, with every mass set to 25 u, melted the middle of the stack at 5000 K, held it at 3200 K for 4.5 ps, cooled it to 1400 K in 9 ps and then to 100 K, and relaxed it. r²SCAN in VASP at 420 eV (PAW, Γ point, dipole correction) then relaxed it for up to 12 steps, towards 0.12 eV/Å. Atoms tagged 0 stayed where the potentials put them, and those tagged 2 moved as one body. A threshold shift is the vacuum step of a blank, which is the same stack with a layer of HfO₂, less this stack's. The learned potential is poor for open 4f shells, so it melted Y in place of Gd, and only the DFT relaxation tells the two apart. There Gd is trivalent, with its 4f electrons held in the core, so their levels are left out of the gap. Our DFT code has no PAW file of Eu, Gd or Yb with 4f in the core, so VASP calculated these cells. The undoped ones are our DFT code's.", "check_against_measurements": "This method missed its check: for six elements, differences between mean shifts were 0.32 V off, where 0.25 was allowed and predicting no change gives 0.44. That supports a large change's direction, and not its size. The other quantities are unchecked. No measured shift was compared for Ba. Measured with Gd alone, in other stacks: about −0.35 V from a cap of unknown dose, though +0.11 V without the gate's silicon overlayer (Caraveo-Frescas et al., Applied Physics Letters, 2012).", "limits": "There is no silicon channel, gate metal or fixed charge, and the layer was put at the interface by hand. The potentials have no explicit long-range electrostatics. PET-MAD's energies favour large dipoles more than r²SCAN's do, so it probably exaggerates differences between layers. The slab's free faces can set its gap. The melt's height is fixed by an assumed volume for each oxide, which the added thickness mostly repeats.", "note": "This is one small glass. Its step scatters from glass to glass by 0.6 to 1.2 V, depending on the layer, so only the mean of many is a prediction. A state's shares are of its weight inside VASP's PAW spheres, and another division would give other shares.", "zero_of_the_shifts": "The blank only adds HfO₂ to HfO₂, which should shift nothing, yet its vacuum step lies 0.26 ± 0.05 V from that of the stack with no layer, for an unknown cause. So the zero of these shifts is unsure by about that much, and those from the blank were mostly more negative than the measured ones.", "threshold_shift_of_all_cells_V": {"mean": -1.005, "standard_error": 0.079, "cells": 126, "mean_from_the_stack_with_no_layer": -0.74}, "r2SCAN": {"vacuum_step_hafnia_less_silica_eV": 0.427, "slab_gap_eV": 3.52, "highest_filled_state_shares": {"O": 0.92, "Si": 0.0, "Hf": 0.08, "Ba": 0.0, "Gd": 0.0}, "lowest_empty_state_shares": {"O": 0.59, "Si": 0.31, "Hf": 0.01, "Ba": 0.03, "Gd": 0.06}, "threshold_shift_V": -2.045, "largest_force_left_eV_per_angstrom": 0.147, "dopants": {"Ba": {"effective_coordination_number": 4.92, "oxygen_bond_angstrom": 2.662, "share_of_its_oxygens_on_Si": 0.42, "share_of_its_oxygens_on_Hf": 0.58}, "Gd": {"effective_coordination_number": 4.55, "oxygen_bond_angstrom": 2.224, "share_of_its_oxygens_on_Si": 0.8, "share_of_its_oxygens_on_Hf": 0.2}}, "Si_O_Si_bridges": 43, "oxygens_on_one_Si": 10, "O_O_bonds": 0}, "structure_from_the_learned_potentials": {"cell_angstrom": [10.5, 10.5, 29.0], "elements": "O O O O Si O Si O O O O O Si O O Si Si Si O Si Si O O O Si O Si O O Si O O O Si O O O O O Si Si O O Si O O O O O Si Si O O O O O O Si Si O Si O O O Si Si O O Si O O Si O O Hf Hf O O O O O O O O O Hf Hf O Hf O Hf Hf Hf Hf O O Hf O Hf O O O O O O O O Hf Hf O Hf Hf Hf O O O Hf O O O O O O Hf O Hf O O O O O O Hf Hf O O O Hf O O O O Hf Hf Ba Ba O Ba O Ba Ba O O O O O Gd O O Gd Ba", "tags": "10110000110111101011100100001110110111110001000101110100000011100101001011211212112221121211122221221211121222221122222121121111121221211112221211111111111111111", "positions_angstrom": [[5.256, 7.964, 9.822], [8.443, 6.073, 7.562], [6.335, 4.353, 11.933], [5.675, 10.141, 11.529], [9.724, 2.888, 8.043], [2.887, 0.908, 7.747], [4.263, 3.494, 6.715], [10.034, 6.24, 5.552], [0.488, 9.182, 9.994], [2.488, 2.018, 12.97], [4.219, 4.968, 6.048], [9.239, 6.307, 10.371], [3.586, 1.75, 8.939], [3.787, 5.864, 10.49], [9.416, 8.086, 12.792], [7.697, 0.242, 5.573], [1.982, 1.393, 11.626], [8.454, 5.959, 5.928], [6.466, 2.163, 10.59], [1.749, 6.798, 13.428], [7.171, 4.709, 13.39], [3.634, 6.554, 7.91], [2.22, 6.694, 5.746], [8.575, 0.669, 11.606], [1.938, 1.7, 6.661], [7.77, 4.581, 5.338], [6.352, 8.117, 5.832], [4.83, 7.526, 5.688], [7.43, 4.542, 9.468], [6.051, 0.623, 10.283], [8.727, 3.262, 11.302], [3.028, 2.708, 5.959], [8.905, 8.712, 8.595], [8.749, 5.442, 9.039], [8.655, 2.882, 6.856], [9.301, 1.861, 9.226], [7.384, 7.907, 11.219], [7.698, 3.367, 14.061], [0.457, 1.888, 11.278], [9.389, 1.787, 10.866], [7.491, 9.409, 8.216], [9.236, 10.458, 5.129], [0.541, 7.594, 7.646], [1.774, 8.836, 10.921], [6.641, 9.567, 5.1], [3.904, 3.24, 8.308], [10.012, 4.357, 8.678], [7.037, 10.129, 9.54], [6.643, 8.289, 7.415], [3.915, 7.104, 9.465], [7.213, 3.592, 10.782], [5.148, 7.836, 12.517], [7.672, 0.173, 7.207], [8.247, 5.805, 12.811], [0.144, 10.117, 7.414], [0.609, 8.67, 5.245], [5.844, 3.1, 6.544], [0.024, 8.908, 8.494], [0.727, 7.261, 6.046], [7.322, 1.73, 5.02], [8.618, 7.075, 11.839], [2.115, 5.317, 12.859], [2.746, 8.195, 9.807], [1.306, 0.767, 5.489], [0.179, 10.134, 5.784], [5.877, 8.489, 11.266], [0.671, 2.4, 7.462], [5.992, 5.474, 14.198], [3.73, 6.478, 6.312], [7.495, 7.1, 5.286], [2.732, 2.063, 10.281], [7.357, 3.101, 5.927], [7.536, 5.194, 20.261], [7.39, 4.153, 17.967], [7.431, 7.057, 23.551], [0.883, 3.604, 19.808], [10.363, 6.813, 18.184], [8.578, 1.807, 23.979], [2.0, 2.097, 19.19], [8.905, 3.558, 22.166], [10.274, 1.812, 20.366], [0.002, 8.772, 20.178], [3.328, 5.304, 23.977], [0.931, 3.554, 21.974], [0.892, 8.806, 23.932], [0.927, 0.22, 19.754], [10.03, 8.916, 14.654], [8.58, 8.805, 23.98], [6.244, 3.572, 19.792], [6.179, 3.559, 21.967], [4.075, 8.806, 18.426], [3.751, 1.622, 18.339], [1.147, 6.828, 19.743], [7.431, 3.557, 23.553], [3.334, 8.811, 23.976], [6.138, 8.808, 23.921], [4.77, 8.809, 22.446], [10.165, 5.348, 20.356], [10.022, 8.808, 22.457], [3.333, 1.808, 23.975], [7.887, 7.153, 18.669], [3.65, 3.557, 22.158], [7.402, 1.914, 19.706], [2.135, 5.147, 19.668], [0.638, 6.874, 14.589], [3.654, 7.058, 22.166], [9.39, 0.273, 14.568], [4.77, 1.809, 22.446], [7.434, 0.056, 23.553], [0.889, 1.809, 23.934], [10.022, 1.808, 22.458], [2.184, 3.556, 23.556], [6.347, 0.232, 19.877], [2.805, 10.233, 19.198], [8.903, 7.06, 22.161], [6.134, 5.308, 23.923], [2.184, 7.057, 23.557], [6.18, 7.056, 21.965], [0.933, 7.06, 21.972], [5.023, 5.305, 20.33], [3.654, 0.06, 22.159], [3.138, 7.279, 14.14], [5.19, 0.087, 18.158], [2.188, 0.057, 23.558], [3.899, 8.663, 16.396], [6.25, 6.838, 19.883], [5.244, 7.15, 18.174], [10.24, 3.825, 18.146], [3.156, 1.928, 16.49], [0.886, 5.312, 23.925], [6.197, 0.109, 14.546], [8.576, 5.31, 23.976], [4.767, 5.307, 22.448], [2.241, 7.506, 16.176], [6.138, 1.81, 23.92], [5.227, 8.773, 20.263], [4.907, 1.743, 20.355], [8.841, 5.326, 18.736], [8.924, 8.478, 16.234], [8.906, 0.057, 22.167], [0.932, 0.056, 21.977], [6.181, 0.056, 21.966], [9.295, 8.667, 18.25], [10.018, 5.31, 22.452], [6.349, 8.36, 15.401], [1.532, 4.599, 10.501], [7.808, 9.817, 18.893], [1.425, 3.628, 15.61], [4.805, 0.804, 9.296], [8.653, 1.752, 17.545], [5.091, 4.979, 16.694], [4.886, 3.236, 18.338], [1.31, 9.215, 15.4], [2.211, 10.26, 11.578], [2.327, 7.731, 18.313], [10.421, 10.386, 18.091], [4.38, 5.894, 12.701], [1.503, 7.746, 12.079], [2.647, 5.584, 16.265], [7.738, 1.143, 13.596], [3.545, 0.192, 14.597]]}, "structure_after_r2SCAN": {"cell_angstrom": [10.5, 10.5, 29.0], "elements": "O O O O Si O Si O O O O O Si O O Si Si Si O Si Si O O O Si O Si O O Si O O O Si O O O O O Si Si O O Si O O O O O Si Si O O O O O O Si Si O Si O O O Si Si O O Si O O Si O O Hf Hf O O O O O O O O O Hf Hf O Hf O Hf Hf Hf Hf O O Hf O Hf O O O O O O O O Hf Hf O Hf Hf Hf O O O Hf O O O O O O Hf O Hf O O O O O O Hf Hf O O O Hf O O O O Hf Hf Ba Ba O Ba O Ba Ba O O O O O Gd O O Gd Ba", "tags": "10110000110111101011100100001110110111110001000101110100000011100101001011211212112221121211122221221211121222221122222121121111121221211112221211111111111111111", "positions_angstrom": [[5.301, 7.992, 9.775], [8.443, 6.073, 7.562], [6.421, 4.319, 11.906], [5.654, 10.112, 11.495], [9.724, 2.888, 8.043], [2.887, 0.908, 7.747], [4.263, 3.494, 6.715], [10.034, 6.24, 5.552], [0.514, 9.191, 9.966], [2.608, 1.818, 13.0], [4.219, 4.968, 6.048], [9.251, 6.326, 10.319], [3.631, 1.718, 8.932], [3.906, 5.849, 10.439], [9.485, 8.096, 12.699], [7.697, 0.242, 5.573], [2.051, 1.293, 11.639], [8.454, 5.959, 5.928], [6.505, 2.141, 10.556], [1.702, 6.565, 13.189], [7.284, 4.666, 13.348], [3.634, 6.554, 7.91], [2.22, 6.694, 5.746], [8.645, 0.625, 11.576], [1.938, 1.7, 6.661], [7.77, 4.581, 5.338], [6.352, 8.117, 5.832], [4.83, 7.526, 5.688], [7.46, 4.502, 9.442], [6.082, 0.605, 10.276], [8.804, 3.227, 11.254], [3.028, 2.708, 5.959], [8.908, 8.702, 8.564], [8.755, 5.437, 9.034], [8.655, 2.882, 6.856], [9.352, 1.833, 9.209], [7.404, 7.882, 11.206], [7.8, 3.304, 13.977], [0.54, 1.818, 11.268], [9.467, 1.748, 10.853], [7.491, 9.409, 8.216], [9.236, 10.458, 5.129], [0.541, 7.594, 7.646], [1.788, 8.76, 10.865], [6.641, 9.567, 5.1], [3.904, 3.24, 8.308], [10.012, 4.357, 8.678], [7.088, 10.118, 9.554], [6.643, 8.289, 7.415], [3.976, 7.108, 9.448], [7.281, 3.547, 10.763], [5.153, 7.769, 12.468], [7.672, 0.173, 7.207], [8.336, 5.78, 12.752], [0.144, 10.117, 7.414], [0.609, 8.67, 5.245], [5.844, 3.1, 6.544], [0.024, 8.908, 8.494], [0.727, 7.261, 6.046], [7.322, 1.73, 5.02], [8.668, 7.069, 11.792], [2.097, 5.12, 12.576], [2.786, 8.182, 9.744], [1.306, 0.767, 5.489], [0.179, 10.134, 5.784], [5.898, 8.456, 11.253], [0.671, 2.4, 7.462], [6.122, 5.429, 14.178], [3.73, 6.478, 6.312], [7.495, 7.1, 5.286], [2.823, 1.98, 10.304], [7.357, 3.101, 5.927], [7.936, 4.545, 19.9], [7.786, 3.478, 17.646], [7.822, 6.378, 23.179], [1.271, 2.936, 19.459], [10.774, 6.197, 17.797], [8.97, 1.128, 23.606], [2.395, 1.44, 18.857], [9.296, 2.88, 21.794], [10.66, 1.156, 19.99], [0.38, 8.088, 19.862], [3.72, 4.624, 23.604], [1.322, 2.875, 21.601], [1.283, 8.127, 23.559], [1.353, -0.42, 19.447], [10.282, 8.752, 14.536], [8.971, 8.126, 23.607], [6.658, 2.912, 19.428], [6.571, 2.88, 21.594], [4.419, 8.154, 18.122], [4.146, 0.949, 17.999], [1.514, 6.14, 19.414], [7.822, 2.878, 23.18], [3.726, 8.132, 23.603], [6.53, 8.13, 23.548], [5.162, 8.13, 22.073], [10.553, 4.679, 19.979], [10.414, 8.129, 22.084], [3.725, 1.129, 23.603], [8.286, 6.487, 18.3], [4.042, 2.878, 21.786], [7.756, 1.235, 19.405], [2.511, 4.475, 19.251], [0.629, 6.637, 14.371], [4.046, 6.379, 21.794], [9.728, 0.17, 14.58], [5.161, 1.13, 22.073], [7.825, -0.623, 23.18], [1.281, 1.13, 23.561], [10.413, 1.129, 22.086], [2.575, 2.877, 23.184], [6.692, -0.431, 19.544], [3.204, 9.602, 18.862], [9.294, 6.381, 21.788], [6.525, 4.629, 23.551], [2.575, 6.378, 23.184], [6.572, 6.377, 21.592], [1.324, 6.381, 21.6], [5.425, 4.653, 19.924], [4.045, -0.619, 21.787], [3.085, 7.111, 13.854], [5.578, -0.61, 17.794], [2.58, -0.622, 23.185], [4.115, 8.083, 16.121], [6.648, 6.185, 19.526], [5.67, 6.573, 17.808], [10.644, 3.188, 17.786], [3.502, 1.336, 16.193], [1.278, 4.633, 23.552], [6.519, -0.249, 14.444], [8.968, 4.631, 23.603], [5.159, 4.628, 22.075], [2.388, 7.05, 15.937], [6.529, 1.131, 23.547], [5.58, 8.097, 19.927], [5.259, 1.056, 19.995], [9.216, 4.671, 18.365], [9.229, 8.167, 16.052], [9.298, -0.622, 21.794], [1.324, -0.623, 21.604], [6.573, -0.622, 21.594], [9.684, 8.029, 18.034], [10.409, 4.632, 22.079], [6.701, 7.975, 15.449], [1.708, 4.541, 10.237], [8.187, 9.12, 18.681], [1.703, 2.968, 15.353], [4.888, 0.798, 9.211], [9.124, 1.064, 17.332], [5.194, 4.406, 16.511], [5.304, 2.531, 17.985], [1.58, 8.871, 15.227], [2.242, 10.151, 11.567], [2.702, 7.074, 18.057], [10.848, 9.703, 17.819], [4.418, 5.759, 12.699], [1.447, 7.578, 11.888], [2.882, 5.167, 15.681], [7.972, 1.012, 13.66], [3.856, -0.385, 14.279]]}, "run_times": ["melt and quench of 2 cells with the learned potential PET-MAD, 64 runs (161 atoms): 1,948 to 7,378 s each on 4 vCPUs (AMD EPYC, Intel Xeon).", "r²SCAN relaxation in VASP, 126 runs (161 atoms): 1,208 to 7,001 s each on 16 vCPUs (AMD EPYC, Intel Xeon).", "HSE06 single point in VASP, 4 runs (161 atoms): 1,937 to 2,268 s each on 16 vCPUs (AMD EPYC)."]}